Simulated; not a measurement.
{"formula": "Ac3GeSe2", "space_group": "Immm", "property": "electric field gradients and quadrupole couplings", "method": {"name": "r²SCAN+rVV10", "program": "dft", "known_error": "In our tests on 74 crystals, 83 quadrupole couplings of various elements lay typically 10% from the measured ones, and within 25% four times in five, though small ones can be far off."}, "notes": ["The gradients are for atoms at rest. Vzz is the tensor's principal value of largest size. A coupling is the size of eQVzz/h, for the isotope's tabulated quadrupole moment Q (Stone, IAEA, INDC(NDS)-0833, 2021). A site's number counts its element's sites in the structure's order.", "We haven't compared a gradient at Ac1 and Ac2 with measurement, so the known error doesn't cover it.", "The values leave out spin–orbit coupling."], "caution": "Some of these results are doubtful; see the notes after them.", "values": {"sites": {"Ac1": {"Vzz_1e21_V_per_m2": -25.1, "asymmetry": 0.06}, "Ac2": {"Vzz_1e21_V_per_m2": 9.22, "asymmetry": 0.57}, "Ge": {"Vzz_1e21_V_per_m2": 2.82, "asymmetry": 0.76, "Vzz_axis": "along b (towards a neighbouring Ac)", "isotope": "73Ge", "quadrupole_coupling_size_MHz": 13.4, "highest_NQR_line_MHz": 2.12}, "Se": {"Vzz_1e21_V_per_m2": -1.38, "asymmetry": 0.94}}}, "structure": {"cell": {"a": 4.541, "b": 6.365, "c": 13.533}, "sites": [["Ac", "2a", 0, 0, 0], ["Ac", "4i", 0, 0, 0.3396], ["Ge", "2d", 0.5, 0, 0.5], ["Se", "4j", 0.5, 0, 0.1675]], "relaxed_in": "r²SCAN+rVV10", "starting_structure": "a calculated one from the Alexandria database"}, "ground_state": {"method": "r²SCAN+rVV10", "program": "dft", "energy_above_hull_meV_per_atom": 0, "magnetic_order": "none"}, "notes_on_the_results": {"notes": ["By Löwdin's projections, Ge's p orbital along the axis of Vzz holds 1.03 electrons, and the two across it 1.06 each on average. These counts move charge from anions to cations, so they compare only between sites with like neighbours, and to about 0.03 electron. In our tests an imbalance of under 0.2 electron followed the gradient poorly.", "At Ac1, Ac2 and Se, a coarser mesh of k-points may change the gradient by up to a quarter, or by 0.04 × 10²¹ V/m² where it is small.", "Where the asymmetry is near 1, Vzz's sign and axis say little."]}, "run_times": {"this_property": ["r²SCAN+rVV10 single point with electric field gradients, 2 runs (6 atoms): 23 s (960 k-points) and 45 s (1,944 k-points) on 16 vCPUs (Intel Xeon).", "r²SCAN+rVV10 single point (6 atoms, 480 k-points): 92 s on 4 vCPUs (Intel Xeon).", "Together these used 24 vCPU-minutes."]}}